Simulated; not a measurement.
{"formula": "SrCaZnSbAs", "space_group": "Cmc2_1", "property": "spontaneous polarisation and its reversal", "method": {"name": "r²SCAN+rVV10, by the Berry phase along a path from a relaxed non-polar structure, at 0 K", "program": "The DFT code, with our own scripts for that structure, the path, the branch and the barrier", "known_error": "In our tests on 22 ferroelectric phases, the polarisation at 0 K was typically 28% from the one measured at finite temperature and usually too high, by half or more in all five with barriers under 5 meV per atom. At worst it was 6.6 times the measured one in SrBi₂Ta₂O₉ and 3.5 times in Sn₂P₂S₆, or 1.9 and 2.3 times other published values, which we took up only after seeing those misses. No measurement tests the barrier or the field."}, "notes": ["The polarisation is the change from the reference, a non-polar structure halfway to the reversed crystal, on the one branch that the Berry phase follows over 6 points of a path from there to the crystal, which are interpolated and not relaxed. It is the charge that this route carries, and one that moves other atoms, or turns whole molecules, can give another size or the opposite sign.", "The reference was relaxed with its symmetry held, and is given with its own axes, origin and order of sites.", "The shifts of the crystal's sites run from the reference to the crystal, and are measured from the mean of the As atoms.", "The reference is the top of the path. Another route could be easier.", "The ideal field comes from the path's steepest slope of the energy against the polarisation, with the whole crystal turning over at once. Real crystals switch at far lower fields, by moving the walls between domains, if they don't break down first.", "The search went on to far references, which take a large shear, or a shift of over 1.2 Å for some atom or 0.56 Å as a root mean square.", "References were sought only in the crystal's primitive cell. An antipolar order that needs a larger cell wasn't tried, and could lie far lower, even below the crystal.", "The values leave out spin–orbit coupling.", "The remaining notes are on the crystal's structure and ground state.", "Without spin–orbit coupling, a narrow gap in r²SCAN+rVV10 of a compound of Sb, Te, Hg or Tl can be too wide as well as too narrow.", "With spin–orbit coupling a gap in r²SCAN+rVV10 is usually too narrow, so it needn't be nearer the real one than the gap without."], "structure": {"cell": {"a": 4.406, "b": 17.424, "c": 6.981}, "sites": [["Sr", "4a", 0, 0.1928, 0], ["Ca", "4a", 0, 0.0167, 0.2731], ["Zn", "4a", 0, 0.4113, 0.1219], ["Sb", "4a", 0, 0.165, 0.516], ["As", "4a", 0, 0.4427, 0.4902]], "relaxed_in": "r²SCAN+rVV10", "starting_structure": "a calculated one from the Open Quantum Materials Database"}, "values": {"spontaneous_polarisation_μC_per_cm2": 22.7, "switching_barrier_upper_bound_meV_per_atom": 36.1, "polar_well_depth_upper_bound_meV_per_atom": 36.1, "ideal_switching_field_upper_bound_MV_per_cm": 14.8, "its_components_along_the_axes_μC_per_cm2": {"c": 22.7}, "quanta_between_branches_μC_per_cm2": {"c": 41.7}, "shifts_along_the_polarisation_Å": {"Sr": 0.07, "Ca": 0.23, "Zn": 0.92, "Sb": 0.18, "As": 0.0}, "reference_band_gap_eV": 0.46, "reference_energy_above_the_crystal_meV_per_atom": 36.1, "reference_structure": {"space_group": "Cmcm", "cell": {"a": 4.413, "b": 17.258, "c": 7.181}, "sites": [["Sr", "4c", 0, 0.1905, 0.25], ["Ca", "4a", 0, 0, 0], ["Zn", "4c", 0, 0.4143, 0.25], ["Sb", "4c", 0, 0.8337, 0.25], ["As", "4c", 0, 0.5579, 0.25]]}}, "ground_state": {"method": "r²SCAN+rVV10", "program": "dft", "energy_above_hull_meV_per_atom": 0, "magnetic_order": "none"}, "notes_on_the_results": {"notes": ["The path has a gap at every point that was calculated.", "A far one, in space group C2/c, lies 788 meV per atom above the crystal. It gives no polarisation, since it has no gap, or one under 0.15 eV, in r²SCAN+rVV10 (whose gaps are usually too narrow)."]}, "run_times": {"this_property": ["r²SCAN+rVV10 relaxation, 3 runs (10 atoms): from 16 s (80 k-points, 7 steps) to 37 s (80 k-points, 17 steps) on 16 vCPUs (AMD EPYC), summing to 74 s.", "r²SCAN+rVV10 single point (10 atoms, 160 k-points): 17 s on 4 vCPUs (AMD EPYC).", "r²SCAN+rVV10 single point (10 atoms, 315 k-points): 14 s on 16 vCPUs (AMD EPYC).", "r²SCAN+rVV10 single point with band energies (10 atoms, 120 k-points, bands at 83 k-points): 12 s on 16 vCPUs (AMD EPYC).", "r²SCAN+rVV10 single point with band energies (10 atoms, 120 k-points, bands at 8 k-points): 20 s on 4 vCPUs (AMD EPYC).", "r²SCAN+rVV10 single point with Berry-phase polarisation, 6 runs (10 atoms, 245 k-points): 22 to 32 s each on 4 vCPUs (AMD EPYC), summing to 2.7 min.", "Together these used 40 vCPU-minutes."]}}